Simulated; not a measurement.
{"formula": "PmBiO4", "space_group": "C2/c", "property": "effective masses", "method": {"name": "r²SCAN without spin–orbit coupling or phonons, as the bare bands' conductivity masses, averaged over each edge's carriers at 300 K", "program": "Our DFT code and BoltzTraP2 26.3.1"}, "notes": ["A carrier's mass is the harmonic mean over directions.", "The distance to the next band is the least at one k-point, among the states within 0.1 eV of the edge.", "Spin–orbit coupling on its heavy atoms can change the masses markedly.", "Real 4f levels, which are left out, can lie within the gap, and then take the place of a band edge.", "Coordinates of k are in the reciprocal axes of the conventional cell.", "The remaining notes are on the crystal's structure and ground state.", "Pm is calculated as trivalent, with its 4f electrons held in the core, so their moment and levels are left out. Its PAW file is pslibrary's, regenerated with an added f projector that was set by agreement with VASP.", "The gap in r²SCAN is typically 20 to 30% too narrow, by our tests.", "The ground state's values with spin–orbit coupling are our DFT code's without it, plus the changes that VASP finds in r²SCAN, since our DFT code can't add it with our PAW files that hold 4f electrons in the core."], "caution": "Some of these results are doubtful; see the notes after them.", "values": {"electron_mass_mₑ": 0.4, "electron_masses_by_direction_mₑ": {"at 5° from c": 0.32, "along b": 0.43, "at 5° from the normal to the bc plane": 0.47}, "electron_density_of_states_mass_mₑ": 0.38, "effective_density_of_conduction_states_at_300_K_per_cm3": 6e+18, "conduction_bottom_at": "Γ", "distance_to_the_next_conduction_band_eV": 1.27, "hole_mass_mₑ": 4.0, "hole_masses_by_direction_mₑ": {"at 14° from the normal to the ab plane": 2.9, "along b": 4.6, "at 14° from a": 5.3}, "hole_density_of_states_mass_mₑ": 4.2, "effective_density_of_valence_states_at_300_K_per_cm3": 2.1e+20, "valence_top_at": "zone-boundary point k = (0, 1, 0)", "distance_to_the_next_valence_band_eV": 0.08}, "structure": {"cell": {"a": 7.336, "b": 11.347, "c": 5.301, "beta": 130.31}, "sites": [["Pm", "4e", 0, 0.1357, 0.25], ["Bi", "4e", 0, 0.6005, 0.25], ["O", "8f", 0.1668, 0.2846, 0.666], ["O", "8f", 0.2399, 0.4718, 0.2248]], "relaxed_in": "r²SCAN", "starting_structure": "a calculated one from the Open Quantum Materials Database"}, "ground_state": {"method": "r²SCAN", "program": "our DFT code", "energy_above_hull_meV_per_atom": 8, "magnetic_order_without_4f_moments": "none"}, "notes_on_the_results": {"notes": ["The gap of these bands, 1.27 eV, is well under HSE06's with spin–orbit coupling, 2.30, so their edges may be other states than the real ones, or have other shapes.", "The remaining notes are on the crystal's structure and ground state.", "The crystal lies 8 meV per atom above another structure of this formula, one built by analogy with a form of PrBiO₄, in space group P2_1/c."], "on_the_method": {"known_error": "We have no test on bands as narrow as its holes', whose masses depend strongly on the functional, and whose real carriers often hop as small polarons."}}, "run_times": {"this_property": ["Our DFT code, r²SCAN single point with band energies (12 atoms, 60 k-points, bands at 93 k-points): 15 s on 4 vCPUs (Intel Xeon).", "Our DFT code, r²SCAN single point with band energies, 4 runs (12 atoms, 60 k-points): from 12 s (bands at 186 k-points) to 18 s (bands at 320 k-points) on 16 vCPUs (Intel Xeon), summing to 62 s.", "BoltzTraP2, band interpolation and Boltzmann transport (12 atoms, 5 bands, 531 irreducible k-points): 7 s on 4 vCPUs (AMD EPYC).", "Together these used 18 vCPU-minutes."]}}